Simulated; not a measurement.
{"formula": "BaNdFe2O5", "space_group": "Pmma", "property": "infrared spectrum", "method": {"name": "r²SCAN+U (U = 2.5 eV on Fe), from the harmonic vibrations at Γ and the Born charges, with those charges from Berry phases, and with the electronic permittivity in PBEsol+U (U = 3.5 eV on Fe)", "program": "our DFT code", "known_error": "In our tests of r²SCAN on 200 measured infrared and Raman lines of 41 crystals, half of the frequencies were within 1.6% and nine in ten within 7%, soft ones worst, but no intensity was compared with a measurement; none of those tests used our PAW files with 4f in the core or was on a magnet."}, "notes": ["Only a few kinds of bond are examined in naming a mode's motion, so it may also stretch others.", "The lines are at their harmonic, transverse frequencies. Stability away from Γ wasn't calculated. Intensities are areas, averaged over directions and for a mole of the formula as it's written. A relative one has the largest as 100, and is null where symmetry forbids the line. Brackets give the direction of the field that is absorbed. Only the main shares of the kinetic energy are given.", "The remaining notes are on the crystal's structure and ground state.", "A measured crystal that otherwise matches it is reported with a distortion to a lower symmetry, which the calculated one lacks.", "Nd is calculated as trivalent, with its 4f electrons held in the core, so their moment and levels are left out. Its PAW file is pslibrary's, regenerated with an added f projector that was set by agreement with VASP.", "In our tests on oxides, the gap in r²SCAN with a U missed measured ones by 0.5 eV on average, and was about as often too wide as too narrow.", "r²SCAN+U can choose the wrong magnetic order, or give one to a crystal that really has none."], "caution": "Some of these results are doubtful; see the notes after them.", "values": {"infrared_active_lines": 27, "strongest_line_cm-1": 296, "its_intensity_km_per_mol": 1735, "total_intensity_km_per_mol": 7408, "highest_polar_longitudinal_frequency_cm-1": 686, "lines": [{"frequency_cm-1": 52, "symmetry": "B3u (∥ a)", "relative_intensity": 4, "raman_active": false, "kinetic_energy": "Nd 48%, O 24%, Ba 16%"}, {"frequency_cm-1": 68, "symmetry": "B3u (∥ a)", "relative_intensity": 0, "raman_active": false, "kinetic_energy": "Ba 94%"}, {"frequency_cm-1": 75, "symmetry": "Au", "relative_intensity": null, "raman_active": false, "kinetic_energy": "Ba 100%"}, {"frequency_cm-1": 79, "symmetry": "B2u (∥ b)", "relative_intensity": 1, "raman_active": false, "kinetic_energy": "Ba 63%, Nd 31%"}, {"frequency_cm-1": 95, "symmetry": "B3u (∥ a)", "relative_intensity": 4, "raman_active": false, "kinetic_energy": "Nd 45%, Ba 44%"}, {"frequency_cm-1": 97, "symmetry": "B1u (∥ c)", "relative_intensity": 11, "raman_active": false, "kinetic_energy": "Ba 69%, O 16%"}, {"frequency_cm-1": 106, "symmetry": "Au", "relative_intensity": null, "raman_active": false, "kinetic_energy": "Nd 98%"}, {"frequency_cm-1": 108, "symmetry": "B1u (∥ c)", "relative_intensity": 5, "raman_active": false, "kinetic_energy": "Ba 66%, Nd 20%"}, {"frequency_cm-1": 142, "symmetry": "Ag", "relative_intensity": null, "raman_active": true, "kinetic_energy": "Fe 64%, O 36%"}, {"frequency_cm-1": 144, "symmetry": "B3g", "relative_intensity": null, "raman_active": true, "kinetic_energy": "Fe 79%, O 21%"}, {"frequency_cm-1": 148, "symmetry": "B2g", "relative_intensity": null, "raman_active": true, "kinetic_energy": "Fe 79%, O 21%"}, {"frequency_cm-1": 158, "symmetry": "B1u (∥ c)", "relative_intensity": 0, "raman_active": false, "kinetic_energy": "Nd 63%, Ba 22%"}, {"frequency_cm-1": 158, "symmetry": "B2u (∥ b)", "relative_intensity": 11, "raman_active": false, "kinetic_energy": "Fe 45%, Nd 33%, O 17%"}, {"frequency_cm-1": 159, "symmetry": "B3u (∥ a)", "relative_intensity": 33, "raman_active": false, "kinetic_energy": "O 34%, Nd 32%, Fe 23%"}, {"frequency_cm-1": 168, "symmetry": "B1u (∥ c)", "relative_intensity": 0, "raman_active": false, "kinetic_energy": "O 78%"}, {"frequency_cm-1": 169, "symmetry": "B3g", "relative_intensity": null, "raman_active": true, "kinetic_energy": "Fe 76%, O 24%"}, {"frequency_cm-1": 176, "symmetry": "B2u (∥ b)", "relative_intensity": 4, "raman_active": false, "kinetic_energy": "Fe 76%, O 19%"}, {"frequency_cm-1": 186, "symmetry": "B3u (∥ a)", "relative_intensity": 0, "raman_active": false, "kinetic_energy": "O 66%, Nd 23%"}, {"frequency_cm-1": 198, "symmetry": "B3u (∥ a)", "relative_intensity": 16, "raman_active": false, "kinetic_energy": "Fe 57%, O 31%"}, {"frequency_cm-1": 201, "symmetry": "B1u (∥ c)", "relative_intensity": 4, "raman_active": false, "kinetic_energy": "Nd 51%, Fe 30%, O 16%"}, {"frequency_cm-1": 208, "symmetry": "B2g", "relative_intensity": null, "raman_active": true, "kinetic_energy": "Fe 69%, O 31%"}, {"frequency_cm-1": 238, "symmetry": "B2u (∥ b)", "relative_intensity": 3, "raman_active": false, "kinetic_energy": "O 89%"}, {"frequency_cm-1": 244, "symmetry": "Ag", "relative_intensity": null, "raman_active": true, "kinetic_energy": "Fe 80%, O 20%"}, {"frequency_cm-1": 247, "symmetry": "B1u (∥ c)", "relative_intensity": 7, "raman_active": false, "kinetic_energy": "Fe 64%, O 26%"}, {"frequency_cm-1": 258, "symmetry": "B2g", "relative_intensity": null, "raman_active": true, "kinetic_energy": "O 95%"}, {"frequency_cm-1": 263, "symmetry": "B3u (∥ a)", "relative_intensity": 4, "raman_active": false, "kinetic_energy": "O 90%"}, {"frequency_cm-1": 268, "symmetry": "B3g", "relative_intensity": null, "raman_active": true, "kinetic_energy": "O 88%"}, {"frequency_cm-1": 289, "symmetry": "Ag", "relative_intensity": null, "raman_active": true, "kinetic_energy": "O 67%, Fe 33%"}, {"frequency_cm-1": 295, "symmetry": "B3u (∥ a)", "relative_intensity": 65, "raman_active": false, "kinetic_energy": "O 70%, Fe 29%"}, {"frequency_cm-1": 296, "symmetry": "B2u (∥ b)", "relative_intensity": 100, "raman_active": false, "kinetic_energy": "O 73%, Fe 25%"}, {"frequency_cm-1": 308, "symmetry": "B1u (∥ c)", "relative_intensity": 46, "raman_active": false, "kinetic_energy": "O 75%, Fe 18%"}, {"frequency_cm-1": 318, "symmetry": "Ag", "relative_intensity": null, "raman_active": true, "kinetic_energy": "O 100%"}, {"frequency_cm-1": 330, "symmetry": "Au", "relative_intensity": null, "raman_active": false, "kinetic_energy": "O 98%"}, {"frequency_cm-1": 334, "symmetry": "B2g", "relative_intensity": null, "raman_active": true, "kinetic_energy": "O 75%, Fe 25%"}, {"frequency_cm-1": 337, "symmetry": "B3g", "relative_intensity": null, "raman_active": true, "kinetic_energy": "O 84%, Fe 16%"}, {"frequency_cm-1": 362, "symmetry": "B1u (∥ c)", "relative_intensity": 9, "raman_active": false, "kinetic_energy": "O 66%, Fe 30%"}, {"frequency_cm-1": 372, "symmetry": "B3u (∥ a)", "relative_intensity": 6, "raman_active": false, "kinetic_energy": "O 68%, Fe 27%"}, {"frequency_cm-1": 381, "symmetry": "B1g", "relative_intensity": null, "raman_active": true, "kinetic_energy": "O 100%"}, {"frequency_cm-1": 392, "symmetry": "B2g", "relative_intensity": null, "raman_active": true, "kinetic_energy": "O 100%"}, {"frequency_cm-1": 434, "symmetry": "Ag", "relative_intensity": null, "raman_active": true, "kinetic_energy": "O 93%"}, {"frequency_cm-1": 460, "symmetry": "B2g", "relative_intensity": null, "raman_active": true, "kinetic_energy": "O 94%"}, {"frequency_cm-1": 487, "symmetry": "B3u (∥ a)", "relative_intensity": 28, "raman_active": false, "kinetic_energy": "O 92%", "motion": "stretches Fe–O"}, {"frequency_cm-1": 506, "symmetry": "B2g", "relative_intensity": null, "raman_active": true, "kinetic_energy": "O 85%, Fe 15%", "motion": "stretches Fe–O"}, {"frequency_cm-1": 510, "symmetry": "Ag", "relative_intensity": null, "raman_active": true, "kinetic_energy": "O 91%", "motion": "stretches Fe–O"}, {"frequency_cm-1": 511, "symmetry": "B2u (∥ b)", "relative_intensity": 1, "raman_active": false, "kinetic_energy": "O 91%", "motion": "stretches Fe–O"}, {"frequency_cm-1": 524, "symmetry": "B3g", "relative_intensity": null, "raman_active": true, "kinetic_energy": "O 95%", "motion": "stretches Fe–O"}, {"frequency_cm-1": 537, "symmetry": "B3g", "relative_intensity": null, "raman_active": true, "kinetic_energy": "O 88%", "motion": "stretches Fe–O"}, {"frequency_cm-1": 541, "symmetry": "B2u (∥ b)", "relative_intensity": 40, "raman_active": false, "kinetic_energy": "O 90%", "motion": "stretches Fe–O"}, {"frequency_cm-1": 545, "symmetry": "B1u (∥ c)", "relative_intensity": 2, "raman_active": false, "kinetic_energy": "O 97%", "motion": "stretches Fe–O"}, {"frequency_cm-1": 653, "symmetry": "Ag", "relative_intensity": null, "raman_active": true, "kinetic_energy": "O 92%", "motion": "stretches Fe–O"}, {"frequency_cm-1": 657, "symmetry": "B1u (∥ c)", "relative_intensity": 21, "raman_active": false, "kinetic_energy": "O 90%", "motion": "stretches Fe–O"}]}, "structure": {"cell": {"a": 8.189, "b": 3.89, "c": 7.67}, "sites": [["Ba", "2a", 0, 0, 0], ["Nd", "2c", 0, 0, 0.5], ["Fe", "2f", 0.25, 0.5, 0.2489], ["Fe", "2f", 0.25, 0.5, 0.7366], ["O", "2e", 0.25, 0, 0.3072], ["O", "2e", 0.25, 0, 0.6866], ["O", "2f", 0.25, 0.5, 0.004], ["O", "4j", 0.0137, 0.5, 0.3021]], "relaxed_in": "r²SCAN+U (U = 2.5 eV on Fe)", "starting_structure": "a measured one from the Crystallography Open Database"}, "ground_state": {"method": "r²SCAN+U", "program": "our DFT code", "energy_above_hull_meV_per_atom": 2, "magnetic_order_without_4f_moments": "antiferromagnetic"}, "notes_on_the_results": {"notes": ["HSE06 gave no electronic permittivity. One of its runs stopped before its end. So PBEsol stood in for HSE06, with a U of 3.5 eV on Fe. In our tests PBEsol+U's value was 8 to 34% above HSE06's in seven magnets, and 81% in one with a narrow gap, so it doesn't compare well with another crystal's in HSE06.", "By symmetry, the optical modes are 7Ag + B1g + 7B2g + 6B3g, seen in Raman spectra alone; 10B1u + 7B2u + 10B3u, seen in infrared spectra alone; and 3Au, seen in neither.", "The Born charges, as means over directions and each element's atoms, are 2.79 for Ba, 4.28 for Nd, 2.74 for Fe and −2.51 for O. A line's dipole needn't follow from the mean Born charges, since their principal values run from 1.39 to 3.71 for Fe and from −3.40 to −1.87 for O.", "The remaining notes are on the crystal's structure and ground state.", "The crystal's relaxation began in space group Pmc2_1 with 18 atoms in the primitive cell, and ended within 0.03 Å of the higher symmetry of space group Pmma.", "The lowest calculated mixture of competing phases rests on the fitted energy of Fe, with which that metal's compounds are usually off by 0.1 eV for each of its atoms, and seldom by over 0.3. Alloys and other metal-rich compounds of Fe are left out in r²SCAN+U, and one of them might lower the mixture."]}, "run_times": {"this_property": ["Our DFT code, r²SCAN+U finite-difference Γ-point phonons with their ground state (36 atoms, 54 k-points, spin-polarised): 1.9 h on 16 vCPUs (Intel Xeon).", "Our DFT code, r²SCAN+U single point with Berry-phase polarisation, 24 runs (36 atoms, 5×5×5 k-mesh, spin-polarised): 41 s to 7.5 min each on 16 vCPUs, summing to 70 min.", "Our DFT code, HSE06 single point (36 atoms, 3×3×3 k-mesh, spin-polarised): 17 min on 16 vCPUs (Intel Xeon).", "Our DFT code, HSE06 DFPT permittivity and Born charges with their ground state, unfinished (36 atoms, 3×3×3 k-mesh, spin-polarised): 10 h on 32 vCPUs (Intel Xeon).", "Our DFT code, PBEsol+U single point, 2 runs (36 atoms, 3×3×3 k-mesh, spin-polarised): 57 to 63 s each on 4 vCPUs (Intel Xeon).", "Our DFT code, PBEsol+U single point (36 atoms, 96 k-points, spin-polarised): 61 s on 16 vCPUs (Intel Xeon).", "Our DFT code, PBEsol+U search for the lowest filling of the orbitals (36 atoms, 8 k-points, spin-polarised, light settings): 2.5 min on 4 vCPUs (Intel Xeon).", "Our DFT code, PBEsol+U single point with band energies, 3 runs (36 atoms, 96 k-points, spin-polarised): from 54 s (bands at 8 k-points) to 96 s (bands at 31 k-points) on 16 vCPUs (Intel Xeon), summing to 3.7 min.", "Our DFT code, PBEsol+U DFPT permittivity and Born charges with their ground state (36 atoms, 54 k-points, 96-point k-mesh for the field's response in a reduced basis, spin-polarised): 14 min on 32 vCPUs (Intel Xeon).", "Together these used 382 vCPU-hours."]}}